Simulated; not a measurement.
{"formula": "C12H16N2O4", "space_group": "P2_1/c", "property": "refractive index and optical absorption", "method": {"name": "r²SCAN+rVV10 by independent particles, moved to HSE06's gap, without excitons, local fields, phonons or spin–orbit coupling", "program": "dft", "known_error": "In our tests on three crystals of molecules or rare-gas atoms the refractive index was 6 to 9% too high, partly because their relaxed cells are denser than the measured ones."}, "notes": ["Local fields, which are strong in a molecule or a molecular ion, would lower the index most along its bonds, and can halve the birefringence, though they hardly changed a carbonate's.", "The onsets rest on HSE06's gap, which is too narrow in such crystals, and leave out excitons, which lower a real edge and so take back much of that error, or reverse it. In our two tests, that gap lay 0.3 and 0.4 eV above the measured edge of absorption.", "The remaining notes are on the crystal's structure and ground state.", "In a crystal of molecules, the gap in r²SCAN+rVV10 was typically 35 to 45% narrower than by G₀W₀ in our tests."], "values": {"refractive_index_at_long_wavelengths": 1.73, "electronic_permittivity": 2.99, "refractive_index_at_589_nm": 1.77, "refractive_index_at_589_nm_by_polarisation": {"at 46° from a": 1.55, "along b": 1.83, "at 36° from c": 1.9}, "birefringence_at_long_wavelengths": 0.306, "birefringence_at_589_nm": 0.355, "abbe_number": 24, "onset_of_direct_absorption_at_1_per_μm_eV": 4.38, "onset_above_band_gap_eV": 0.01, "onset_of_direct_absorption_at_10_per_μm_eV": 4.47, "direct_absorption_at_589_nm_per_μm": 0, "efficiency_of_an_ideal_solar_cell_0.5_μm_thick_by_direct_absorption_percent": 0.0}, "structure": {"cell": {"a": 4.933, "b": 13.404, "c": 8.59, "beta": 100.14}, "sites": [["C", "4e", 0.0326, 0.0996, 0.0419], ["C", "4e", 0.1103, 0.537, 0.3729], ["C", "4e", 0.1443, 0.0635, 0.9143], ["C", "4e", 0.2791, 0.6211, 0.9826], ["C", "4e", 0.2907, 0.1365, 0.8275], ["C", "4e", 0.3873, 0.6713, 0.8479], ["H", "4e", 0.0613, 0.1774, 0.0746], ["H", "4e", 0.1303, 0.6712, 0.024], ["H", "4e", 0.1943, 0.5672, 0.2744], ["H", "4e", 0.1728, 0.5517, 0.9428], ["H", "4e", 0.2153, 0.7012, 0.7624], ["H", "4e", 0.4093, 0.1573, 0.355], ["H", "4e", 0.4769, 0.0278, 0.7124], ["H", "4e", 0.4817, 0.2341, 0.6063], ["O", "4e", 0.2574, 0.2275, 0.8474], ["O", "4e", 0.4954, 0.5951, 0.1089], ["N", "4e", 0.4533, 0.1024, 0.7307]], "relaxed_in": "r²SCAN+rVV10", "starting_structure": "a measured one from the Crystallography Open Database"}, "ground_state": {"method": "r²SCAN+rVV10", "program": "dft", "energy_above_hull_meV_per_atom": 152, "magnetic_order": "none"}, "notes_on_the_results": {"notes": ["Every transition is moved up by 0.94 eV, which makes the least direct gap 4.38 eV, as in HSE06. That is also its band gap, to within 0.02 eV.", "The transition across r²SCAN+rVV10's least direct gap, at Γ, is weak: its Kane energy 2|p|²/m is 0.63 eV, as a mean over polarisations. That is summed over the 2 transitions within about 0.03 eV of the lowest. The first transition at that point whose mean Kane energy is 1 eV or more lies 0.60 eV higher. But absorption is strong just above that gap, so the transition across the least direct gap doesn't describe the edge.", "Some polarisation reaches 1 per μm at 4.38 eV, and at 4.73 eV all of them do, a spread of 0.36 eV. The first polarisation lies at 34° from c and the last at 48° from c, 82° apart.", "Up to 11 eV, the mean ε₂, smoothed by 0.1 eV, has peaks of 3.5 at 4.8 eV, 3.7 at 5.5 eV, 2.5 at 6.6 eV and 1.4 at 8.8 eV.", "The remaining notes are on the crystal's structure and ground state.", "Its volume ends 5% smaller than in the measured structure from which it began. The calculation leaves out thermal and zero-point expansion."]}, "run_times": {"this_property": ["HSE06 single point with band energies (68 atoms, 12 k-points, bands at 6 k-points): 41 s on 16 vCPUs (Intel Xeon).", "r²SCAN+rVV10 single point with independent-particle optics (68 atoms, 36 k-points, 18-point k-mesh for the optics, 246 bands, k·p interpolation between the k-points): 87 s on 16 vCPUs (Intel Xeon).", "r²SCAN+rVV10 single point with independent-particle optics (68 atoms, 36 k-points, 1 k-point for the optics, 91 empty bands): 24 s on 16 vCPUs (Intel Xeon).", "Together these used 41 vCPU-minutes."]}}